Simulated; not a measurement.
{"formula": "YP3O9", "space_group": "Cc", "property": "second-order optical susceptibility", "method": {"name": "r²SCAN perturbation theory to third order, for the electrons at low frequency with the ions held", "program": "The DFT code, with our own scripts for the figures over directions", "known_error": "In our tests on 17 crystals with gaps over 1.5 eV in r²SCAN, a main entry was typically 15% from the one measured with infrared light and at worst 3 times it, in NaNO₂, and small entries were far rougher."}, "notes": ["The response has local fields but no excitons, and keeps r²SCAN's own gap, which is about 6.5 eV on its k-mesh, though a mesh can miss the band edges.", "d is half of χ⁽²⁾, in Voigt's notation with x along a, y along b and z normal to both. Symmetry, and Kleinman's at low frequency, gives the entries that aren't listed, and all change sign in the inverted crystal.", "A powder's d is Kurtz and Perry's root mean square over orientations, which ignores phase matching. The largest d is a size, without its sign.", "Miller's ratio is the powder's d over the cube of the mean linear susceptibility.", "The remaining notes are on the crystal's structure and ground state.", "A real form can lie above another if it is made at high pressure or temperature. DFT can also misrank two forms, as r²SCAN puts rutile above anatase, and hcp Co above bcc.", "The gap in r²SCAN is typically 20 to 30% too narrow, by our tests."], "values": {"powder_d_pm_per_V": 0.46, "largest_d_with_pump_and_harmonic_polarised_alike_pm_per_V": 0.75, "light_polarised_for_that_d": "at θ = 57° from z and φ = 95° from x", "d_pm_per_V": {"d32": 0.68, "d11": 0.36, "d33": -0.26, "d13": -0.14, "d31": -0.12, "d12": -0.04}, "refractive_indices_for_light_polarised": {"at θ = 16° from z and φ = 0° from x": 1.548, "along b": 1.556, "at θ = 74° from z and φ = 180° from x": 1.572}, "miller_ratio_pm_per_V": 0.157}, "structure": {"cell": {"a": 14.229, "b": 6.743, "c": 10.078, "beta": 127.59}, "sites": [["Y", "4a", 0, 0.2332, 0], ["P", "4a", 0.152, 0.4114, 0.8349], ["P", "4a", 0.2573, 0.0822, 0.7735], ["P", "4a", 0.3469, 0.3949, 0.6623], ["O", "4a", 0.068, 0.3181, 0.8579], ["O", "4a", 0.1026, 0.4898, 0.1725], ["O", "4a", 0.1363, 0.013, 0.6322], ["O", "4a", 0.2288, 0.4285, 0.4777], ["O", "4a", 0.2505, 0.2529, 0.8774], ["O", "4a", 0.3175, 0.1855, 0.7002], ["O", "4a", 0.3438, 0.0665, 0.3966], ["O", "4a", 0.3603, 0.4527, 0.2798], ["O", "4a", 0.4487, 0.3689, 0.6582]], "relaxed_in": "r²SCAN", "starting_structure": "a calculated one from the Materials Project"}, "ground_state": {"method": "r²SCAN", "program": "dft", "energy_above_hull_meV_per_atom": 12, "magnetic_order": "none"}, "notes_on_the_results": {"notes": ["The remaining notes are on the crystal's structure and ground state.", "The crystal lies 12 meV per atom above another structure of this formula, a measured one (COD 1533452) in space group P2_1/m."]}, "run_times": {"this_property": ["r²SCAN DFPT Raman tensors and χ⁽²⁾ with their ground state (26 atoms, 18 k-points, further k-points of its own for the field's response): 68 s on 16 vCPUs (AMD EPYC)."]}}